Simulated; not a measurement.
{"series": "added HF (1/6 for each (1×1) cell), on bare (110) faces of the class: compound semiconductor", "what_changes": "the material, and with it the slab's cell and thickness", "about": "These values are gathered from the members' own records, and the series may have further members that aren't given here. A pair of members is compared in the methods that have both. The methods disagree on it if two put it in opposite orders, each by more than any stated margin, and it's otherwise too close to tell if one is within that margin. Signs are counted likewise. A percentage is null where the mean size is within the margin. Agreement between methods doesn't show that they're right.", "quantities": [{"quantity": "the mean energy of HF(g) → HF(surface, split or whole), in eV", "methods_and_checks": ["r²SCAN+rVV10, on the lowest structures that a search on learned potentials and DFT's relaxations found. A mean or a change counts from the starting surface. RPBE, rev-vdW-DF2 and HSE06 are single points on the r²SCAN+rVV10 structures and lattice, and of those only rev-vdW-DF2 has dispersion. The cell keeps the untreated lattice, so a modified layer can be strained. Energies have no zero-point, thermal or spin–orbit terms, and none is a barrier. Against measurements, r²SCAN+rVV10 overbound atoms on metals by a mean 12% of their bonds (28% for halogens), where RPBE erred by 5%, and its shifts of levels were off by 38%. Both missed our marks. No binding energy was checked on a semiconductor."], "members": [{"member": "bare GaAs(110), at 0.7 per nm²", "note": "The added atoms lie on the surface, and break none of its back bonds. Still whole: 0 of the 1 HF.", "r²SCAN+rVV10": -0.96, "RPBE": -0.49, "rev-vdW-DF2": -0.76, "HSE06": -0.7}, {"member": "bare InP(110), at 0.7 per nm²", "note": "The added atoms lie on the surface, and break none of its back bonds. Still whole: 0 of the 1 HF.", "r²SCAN+rVV10": -0.96, "RPBE": -0.58, "rev-vdW-DF2": -0.81, "HSE06": -0.72}], "agreement": {"margin": 0.03, "all methods": {"on_each_member's_sign": {"agree": 2, "disagree": 0}, "on_each_pair's_order": {"agree": 0, "disagree": 0, "too_close_to_tell": 1}}, "RPBE against r²SCAN+rVV10": {"on_each_member's_sign": {"agree": 2, "disagree": 0}, "on_each_pair's_order": {"agree": 0, "disagree": 0, "too_close_to_tell": 1}, "mean_difference": 0.425, "mean_absolute_difference_as_percent_of_the_mean_size": 44.3, "mean_absolute_difference_in_changes_between_members_as_percent_of_their_mean_size": null}, "rev-vdW-DF2 against r²SCAN+rVV10": {"on_each_member's_sign": {"agree": 2, "disagree": 0}, "on_each_pair's_order": {"agree": 0, "disagree": 0, "too_close_to_tell": 1}, "mean_difference": 0.175, "mean_absolute_difference_as_percent_of_the_mean_size": 18.2, "mean_absolute_difference_in_changes_between_members_as_percent_of_their_mean_size": null}, "HSE06 against r²SCAN+rVV10": {"on_each_member's_sign": {"agree": 2, "disagree": 0}, "on_each_pair's_order": {"agree": 0, "disagree": 0, "too_close_to_tell": 1}, "mean_difference": 0.25, "mean_absolute_difference_as_percent_of_the_mean_size": 26.0, "mean_absolute_difference_in_changes_between_members_as_percent_of_their_mean_size": null}}}, {"quantity": "the rise of the vacuum level over the slab's inside, in eV", "methods_and_checks": ["r²SCAN+rVV10, on the lowest structures that a search on learned potentials and DFT's relaxations found. A mean or a change counts from the starting surface. RPBE, rev-vdW-DF2 and HSE06 are single points on the r²SCAN+rVV10 structures and lattice, and of those only rev-vdW-DF2 has dispersion. The cell keeps the untreated lattice, so a modified layer can be strained. Energies have no zero-point, thermal or spin–orbit terms, and none is a barrier. Against measurements, r²SCAN+rVV10 overbound atoms on metals by a mean 12% of their bonds (28% for halogens), where RPBE erred by 5%, and its shifts of levels were off by 38%. Both missed our marks. No binding energy was checked on a semiconductor."], "members": [{"member": "bare GaAs(110), at 0.7 per nm²", "r²SCAN+rVV10": 0.21, "RPBE": 0.21, "rev-vdW-DF2": 0.21, "HSE06": 0.22}, {"member": "bare InP(110), at 0.7 per nm²", "r²SCAN+rVV10": 0.26, "RPBE": 0.26, "rev-vdW-DF2": 0.26, "HSE06": 0.28}], "agreement": {"margin": 0.03, "all methods": {"on_each_member's_sign": {"agree": 2, "disagree": 0}, "on_each_pair's_order": {"agree": 1, "disagree": 0}}, "RPBE against r²SCAN+rVV10": {"on_each_member's_sign": {"agree": 2, "disagree": 0}, "on_each_pair's_order": {"agree": 1, "disagree": 0}, "mean_difference": 0.0, "mean_absolute_difference_as_percent_of_the_mean_size": 0.0, "mean_absolute_difference_in_changes_between_members_as_percent_of_their_mean_size": 0.0}, "rev-vdW-DF2 against r²SCAN+rVV10": {"on_each_member's_sign": {"agree": 2, "disagree": 0}, "on_each_pair's_order": {"agree": 1, "disagree": 0}, "mean_difference": 0.0, "mean_absolute_difference_as_percent_of_the_mean_size": 0.0, "mean_absolute_difference_in_changes_between_members_as_percent_of_their_mean_size": 0.0}, "HSE06 against r²SCAN+rVV10": {"on_each_member's_sign": {"agree": 2, "disagree": 0}, "on_each_pair's_order": {"agree": 1, "disagree": 0}, "mean_difference": 0.015, "mean_absolute_difference_as_percent_of_the_mean_size": 6.4, "mean_absolute_difference_in_changes_between_members_as_percent_of_their_mean_size": 20.0}}}]}